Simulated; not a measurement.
{"formula": "SrTi(AsO4)2", "space_group": "C2/m", "property": "refractive index and optical absorption", "method": {"name": "r²SCAN by independent particles, moved to HSE06's gap, without excitons, local fields, phonons or spin–orbit coupling", "program": "dft", "known_error": "In our tests on 54 crystals with direct gaps over 1.2 eV, it missed the refractive index measured below the gap by 3% on average, while Abbe numbers were about a quarter too high, and absorption near the edge was often only half the measured."}, "notes": ["The onsets share the error of HSE06's gap. In our tests on 35 oxides of early transition metals to which it gave over 4 eV, HSE06's gap was always wider than the measured one, mostly an edge of absorption, by 1.0 eV on average.", "Coordinates of k are in the reciprocal axes of the conventional cell.", "The remaining notes are on the crystal's structure and ground state.", "The gap in r²SCAN is typically 20 to 30% too narrow, by our tests."], "structure": {"cell": {"a": 8.224, "b": 5.46, "c": 7.42, "beta": 93.28}, "sites": [["Sr", "2a", 0, 0, 0], ["Ti", "2c", 0, 0, 0.5], ["As", "4i", 0.3685, 0, 0.7166], ["O", "4i", 0.2293, 0, 0.5413], ["O", "4i", 0.3013, 0, 0.9222], ["O", "8j", 0.0136, 0.2463, 0.3058]], "relaxed_in": "r²SCAN", "starting_structure": "a calculated one, made by putting other elements into a structure from the Materials Project or the Crystallography Open Database and relaxing it with the learned potential PET-OMat"}, "values": {"refractive_index_at_long_wavelengths": 1.84, "electronic_permittivity": 3.39, "refractive_index_at_589_nm": 1.88, "refractive_index_at_589_nm_by_polarisation": {"along b": 1.85, "at 27° from c": 1.87, "at 31° from a": 1.91}, "birefringence_at_long_wavelengths": 0.05, "birefringence_at_589_nm": 0.055, "abbe_number": 30, "onset_of_direct_absorption_at_1_per_μm_eV": 4.69, "onset_above_band_gap_eV": 0.53, "onset_of_direct_absorption_at_10_per_μm_eV": 5.04, "direct_absorption_at_589_nm_per_μm": 0, "efficiency_of_an_ideal_solar_cell_0.5_μm_thick_by_direct_absorption_percent": 0.0}, "ground_state": {"method": "r²SCAN", "program": "dft", "energy_above_hull_meV_per_atom": 14, "magnetic_order": "none"}, "notes_on_the_results": {"notes": ["Every transition is moved up by 1.31 eV, which makes the least direct gap 4.16 eV, as in HSE06. That is also its band gap, to within 0.02 eV.", "The transition across r²SCAN's least direct gap, at the zone-boundary point k = (1, 0, 0), is forbidden or nearly so: its Kane energy 2|p|²/m is under 0.01 eV. No transition at that point up to 3.0 eV higher has a mean Kane energy of 1 eV.", "Direct absorption that is under 1 per μm, but can still matter in a thick piece, begins at the least direct gap of 4.16 eV.", "Some polarisation reaches 1 per μm at 4.51 eV, and at 4.79 eV all of them do, a spread of 0.28 eV.", "Up to 11 eV, the mean ε₂, smoothed, has peaks of 3.7 at 5.5 eV, 2.3 at 6.8 eV and 3.6 at 8.1 eV."]}, "run_times": {"this_property": ["HSE06 single point with band energies (12 atoms, 63 k-points, bands at 4 k-points): 70 s on 16 vCPUs (AMD EPYC).", "r²SCAN single point with independent-particle optics, 2 runs (12 atoms, 100 k-points): 19 s (1 k-point for the optics, 30 empty bands) and 3.6 min (47 empty bands) on 4 vCPUs (Intel Xeon).", "Together these used 34 vCPU-minutes."]}}